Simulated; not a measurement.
{"step": "Si–N + H₂O → Si–OH + H–N", "site": "one of the stack's own Si–N bonds", "place": "1.1 Å into the amorphous Si₃N₄ from interface 2, the N face, (000-1), of GaN under Si₃N₄", "stack": "Si₃N₄ on the polar faces of GaN", "series": ["the reactions of one bond (at Si188–N274, one of the stack's own Si–N bonds) in a stack of Si₃N₄ on the polar faces of GaN, by the reagent"], "model": "The clean cell has 292 atoms and is 11.5 × 11.5 Å in the plane. It repeats 12 Å of GaN and 11 Å of amorphous Si₃N₄, with no vacuum. In the plane the GaN has r²SCAN's lattice constant (a = 3.184 Å). The film is one small network of about 3.0 g/cm³, which stands in for the glass. 10% of its atoms are H, which its band edges and permittivity leave out. Interface 1 has 13 Ga–N bonds to the film. Interface 2 has seven N–Si bonds to the film, with three threefold N atoms left unbonded to it. Both faces' bonding was chosen by counting electrons, to fill every bond and to offset the crystal's polarisation. In r²SCAN the highest filled level, which lies mostly on N in the film, is 0.4 eV over the channel's valence edge. The cell has one twofold N atom, five fourfold N atoms and one fivefold Si atom. The cell is one of 48 networks that were annealed by switching bonds under a model of springs, with 21 H atoms on chosen sorts of site. The learned potential PET-MAD relaxed the lowest, and r²SCAN chose among eight for a low energy, a clean gap, a small field in the channel and a usual density. The cell was aged until 47 anneals and pushes with PET-MAD proposed nothing that r²SCAN put 0.01 eV lower. r²SCAN then relaxed its atoms and its period. A real interface has many local structures, and this is only one.", "method": "Plane-wave PAW DFT in our DFT code, with waves that fade out about a cutoff of 510 eV and end at 561, the one k-point (¼, ¼, ¼) and 0.01 eV of Gaussian smearing. A model of springs sketched routes for this step, with its possible partners and the sides from which they meet. PET-MAD and another learned potential followed those, and proposed 2 routes. The meta-GGA r²SCAN took a single point at each one's top, and relaxed the ends of each, with all atoms free in a fixed lattice. It ran a climbing-image nudged elastic band of five inner images on 1 of them. The screened hybrid HSE06 then relaxed that route's ends and band again. The values in the double range-separated hybrid HISS are single points on HSE06's structures. The values in r²SCAN+rVV10 and the GGA RPBE are single points on r²SCAN's structures. The periodic images of each stage's fitted dipole are removed by this study's own model of layered dielectrics. Every functional's start, top and end were solved with a search for lower electronic states. This is one step at one site of one model, and another mechanism can be lower. The energies have no vibrations, tunnelling or temperature.", "known_errors": "Against 10 measured activation energies of H₂'s reaction with dangling bonds and of the H's loss, with zero-point terms, HSE06 was 0.35 eV off on average (16% of their size). That missed our marks, but beat predicting no change between like cases. The others' mean misses were: HISS 0.36 eV (17%), r²SCAN 0.39 eV (18%). At the Si and Ge of a channel, its barriers counted from H₂ in the gas were on average 0.33 eV too low (21%), and its energies to free an H atom 0.48 eV too high (18%). Some of the measured barriers count from H₂ dissolved in the oxide, which could move that first error by 0.1 eV (6%) either way. Those are all in Si, SiGe, SiC or SiO₂, and no other material's, passivant's or step's energy was checked. In 162 cases drawn at random, a wider search from another seed found a top over 0.1 eV lower in r²SCAN for 11, by up to 1.05 eV (65% of its barrier). In 124 cases, VASP's r²SCAN barrier on the same structures differed by 0.01 eV on average (0.9%).", "notes": ["In HSE06 and r²SCAN the step between the relaxed ends differs from its name, as Si192–O293 also forms and Si221–N274 also forms.", "In HSE06 and r²SCAN the program warned that an end may lie above its minimum, which would make the barrier from it too low.", "In HSE06 and r²SCAN an atom over 5 Å away moves by over 0.4 Å between the ends, so the energies may include a change in the stack itself.", "In HSE06 the top still has the start's bonds unstretched. They change between other images, where a top of their own wasn't climbed, and could be higher.", "In HSE06 the path passes a well of at least 0.84 eV, so it is more than one step, and only one of its tops was climbed.", "In HSE06 the path dips at least 0.84 eV under its end on that side of the top, so the barrier from that dip is higher.", "In r²SCAN the path passes a well of at least 1.27 eV, so it is more than one step, and only one of its tops was climbed.", "In r²SCAN the path dips at least 1.27 eV under its end on that side of the top, so the barrier from that dip is higher."], "conventions": "The reaction energy is the end's less the start's. Each is this route's own local minimum, with the reactants or the products side by side, and their lowest form can lie well under it. Atoms keep their numbers in the clean stack, but for added ones and the site's own H, which follow those, and z runs across the layers. Each near atom is given in one periodic image, so a bond may cross the cell's edge. An IAO charge is an atom's charge in our DFT code's intrinsic atomic orbitals.", "bonds_in_HSE06": {"broken": ["Si188–N274", "O293–H295"], "formed": ["Si188–O293", "Si192–O293", "Si221–N274", "N274–H295"]}, "barrier_eV": {"HSE06": 1.58, "HISS": 1.61, "r²SCAN": 1.65, "r²SCAN+rVV10": 1.66, "RPBE": 1.69}, "reverse_barrier_eV": {"HSE06": 1.77, "HISS": 1.98, "r²SCAN": 1.73, "r²SCAN+rVV10": 1.71, "RPBE": 1.33}, "reaction_energy_eV": {"HSE06": -0.18, "HISS": -0.37, "r²SCAN": -0.08, "r²SCAN+rVV10": -0.04, "RPBE": 0.37}, "eV over the neutral site alone and H₂O in the gas": {"start": {"HSE06": 0.05, "HISS": -0.07, "r²SCAN": -0.18, "r²SCAN+rVV10": -0.45, "RPBE": 0.66}, "top": {"HSE06": 1.64, "HISS": 1.54, "r²SCAN": 1.47, "r²SCAN+rVV10": 1.21, "RPBE": 2.35}, "end": {"HSE06": -0.13, "HISS": -0.44, "r²SCAN": -0.27, "r²SCAN+rVV10": -0.49, "RPBE": 1.03}}, "agreement_of_the_functionals": {"spread_of_the_barrier": "0.11 eV, or 7% of HSE06's barrier", "all_give_the_reaction_energy_one_sign": false}, "paths": {"HSE06": {"distance_along_it_angstrom": [0.0, 2.18, 5.07, 7.2, 9.6, 12.2, 14.02], "uncorrected_energy_eV": [0.0, 0.04, 1.58, 0.93, 0.42, -1.03, -0.18], "lengths_angstrom": {"Si188–N274": [1.83, 1.83, 1.88, 2.78, 3.8, 3.48, 3.53], "Si188–O293": [4.71, 4.51, 2.21, 1.64, 1.62, 1.59, 1.66], "Si192–O293": [4.81, 4.61, 3.11, 2.93, 2.55, 1.87, 2.18], "Si221–N274": [3.51, 3.51, 3.5, 2.89, 1.81, 1.92, 1.98], "N274–H295": [4.31, 4.47, 3.18, 2.42, 2.67, 1.02, 1.06], "O293–H295": [0.98, 0.97, 0.97, 0.97, 0.96, 1.99, 2.58]}}, "r²SCAN": {"distance_along_it_angstrom": [0.0, 2.09, 5.12, 7.14, 9.97, 11.58, 13.37], "uncorrected_energy_eV": [0.0, 0.09, 1.65, 0.99, 0.2, -1.36, -0.08], "lengths_angstrom": {"Si188–N274": [1.83, 1.83, 1.89, 2.68, 3.65, 3.49, 3.53], "Si188–O293": [4.7, 4.62, 2.22, 1.65, 1.61, 1.6, 1.66], "Si192–O293": [4.82, 4.72, 3.13, 2.94, 2.42, 1.76, 2.18], "Si221–N274": [3.51, 3.51, 3.5, 2.99, 1.92, 1.9, 2.0], "N274–H295": [4.3, 4.45, 3.2, 2.42, 1.53, 1.05, 1.06], "O293–H295": [0.99, 0.97, 0.97, 0.98, 1.01, 2.38, 2.59]}}}, "hydrogen's_vibrations_in_r²SCAN": {"moving_atoms_with_all_others_held": ["H295"], "harmonic_modes_per_cm": {"start": [714, 1330, 3187], "top": [755, 1032, 3377], "end": [1110, 1239, 2507]}, "note": "The top's unstable mode needs atoms that are held here, so it isn't among these, and the top's zero-point term keeps a mode too many.", "zero_point_energy_to_add_eV": {"barrier": {"H": -0.004, "D": -0.003}, "reverse_barrier": {"H": 0.019, "D": 0.014}, "reaction_energy": {"H": -0.023, "D": -0.016}}}, "rates": {"about": "Estimates as (kT/h) exp(−barrier/kT), with any zero-point term above, and with no entropy or tunnelling. They are for atoms that already lie as at that end, so the supply of a reactant isn't in them. A barrier under 0.15 eV has none, nor has a path with no top between its ends, or an end that is held or that lies over a dip. The isotope ratio is from the harmonic partition functions of the modes above. An error of 0.1 eV is a factor of 18 at 125 °C, and of 6 at 400 °C.", "forward at 125 °C": {"log10_per_second": {"HSE06": -7.0, "HISS": -7.4, "r²SCAN": -7.9, "r²SCAN+rVV10": -8.0, "RPBE": -8.4}, "spread_in_decades": 1.4, "rate_over_that_with_D_for_every_moving_H": 1.0}, "forward at 400 °C": {"log10_per_second": {"HSE06": 1.3, "HISS": 1.1, "r²SCAN": 0.8, "r²SCAN+rVV10": 0.7, "RPBE": 0.5}, "spread_in_decades": 0.8, "rate_over_that_with_D_for_every_moving_H": 1.0}}, "electrons_in_HSE06": {"gap of GaN, eV": 3.21, "start": {"iao_charges": {"O293": -0.78, "H294": 0.36, "H295": 0.37, "Si188": 1.49, "N274": -1.07}}, "top": {"iao_charges": {"O293": -0.77, "H294": 0.35, "H295": 0.36, "Si188": 1.48, "N274": -1.06}}, "end": {"iao_charges": {"O293": -0.8, "H294": 0.41, "H295": 0.31, "Si188": 1.57, "N274": -0.94}}}, "ends_in_HSE06": {"start": [{"atom": "O293", "bonds_angstrom": {"H294": 0.963, "H295": 0.982}, "bond_angles_degrees": [103.4]}, {"atom": "H294", "bonds_angstrom": {"O293": 0.963}}, {"atom": "H295", "bonds_angstrom": {"O293": 0.982}}, {"atom": "Si188", "bonds_angstrom": {"N249": 1.7, "N4": 1.73, "N259": 1.761, "N274": 1.829}, "bond_angles_degrees": [102.8, 104.8, 106.1, 110.2, 110.4, 122.1]}, {"atom": "N274", "bonds_angstrom": {"Si187": 1.731, "Si192": 1.74, "Si188": 1.829}, "bond_angles_degrees": [104.9, 124.5, 126.8]}], "end": [{"atom": "O293", "bonds_angstrom": {"H294": 0.974, "Si188": 1.662, "Si192": 2.175}, "bond_angles_degrees": [94.3, 108.0, 147.4]}, {"atom": "H294", "bonds_angstrom": {"O293": 0.974}}, {"atom": "H295", "bonds_angstrom": {"N274": 1.057}}, {"atom": "Si188", "bonds_angstrom": {"O293": 1.662, "N259": 1.681, "N249": 1.684, "N4": 1.703}, "bond_angles_degrees": [97.7, 102.7, 110.6, 111.9, 114.2, 117.8]}, {"atom": "N274", "bonds_angstrom": {"H295": 1.057, "Si192": 1.762, "Si187": 1.774, "Si221": 1.983}, "bond_angles_degrees": [92.2, 95.3, 109.1, 115.2, 118.4, 122.4]}]}, "near_atoms_in_HSE06_angstrom": {"start": {"H295": [0.18, 1.13, 1.21], "O293": [0.47, 1.91, 0.68], "H294": [-0.33, 2.16, 0.2], "N288": [-0.39, 0.66, -1.83], "N254": [-2.14, -0.35, 0.28], "Si190": [-1.8, -0.53, -1.44], "H168": [2.67, 0.92, 0.54], "N259": [1.61, -1.55, 0.4], "Si188": [0.51, -2.79, 1.02], "N5": [-0.15, 0.35, 2.82], "Si195": [1.97, -1.82, -1.27], "N175": [-2.22, 2.17, -0.5], "N274": [-1.24, -2.88, 0.5], "Si224": [-1.34, 2.07, -2.16], "Si192": [-2.53, -1.83, 1.01], "N258": [-1.63, -2.16, -2.07], "Ga18": [-0.63, -1.35, 3.38], "Ga23": [1.56, 0.84, 3.37], "N4": [0.63, -2.7, 2.74], "H163": [2.01, 2.66, 1.83], "H164": [-0.97, 3.44, 1.77], "Ga21": [-1.44, 1.62, 3.3], "N2": [-2.44, -1.84, 2.73], "Si187": [-1.79, -3.58, -0.98], "H176": [-2.74, 3.05, -0.53], "N11": [2.06, 2.65, 2.85], "N249": [1.15, -4.26, 0.45], "Ga20": [2.48, -2.25, 3.32], "N256": [0.22, 4.72, -0.39], "N244": [-4.26, -2.16, 0.5], "N292": [-0.79, -4.86, -1.54], "N251": [-3.41, -4.25, -0.89], "Ga16": [-2.81, -3.73, 3.26], "N1": [-1.53, -4.98, 2.77], "Si221": [-4.59, -3.93, 0.48], "H172": [-3.3, 5.51, -0.93], "N9": [-4.53, -4.18, 2.35]}, "top, those over 0.1 Å from the start": {"H295": [0.0, 0.0, 0.0], "O293": [0.24, -0.47, 0.81], "H294": [-0.1, 0.07, 1.65], "N288": [-0.36, 0.66, -1.73], "N254": [-2.26, -0.36, 0.26], "H168": [2.61, 0.83, 0.48], "N259": [2.04, -1.91, 0.41], "Si188": [0.54, -2.66, 0.97], "N5": [-0.2, 0.42, 2.99], "Si195": [2.1, -1.93, -1.28], "H163": [2.08, 2.73, 1.79], "Ga21": [-1.5, 1.69, 3.35], "N249": [1.03, -4.27, 0.47]}, "end, those over 0.1 Å from the start": {"H295": [-1.86, -4.19, 1.25], "O293": [-0.54, -2.03, 0.73], "H294": [-0.43, -1.06, 0.72], "N254": [-2.26, -0.43, 0.28], "Si190": [-1.89, -0.57, -1.43], "N259": [1.92, -1.59, 0.44], "Si188": [0.91, -2.71, 1.19], "N274": [-2.45, -3.62, 0.58], "Si192": [-2.7, -1.94, 1.03], "N258": [-1.63, -2.21, -1.97], "N4": [0.81, -2.69, 2.89], "H163": [2.13, 2.74, 1.8], "Si187": [-2.08, -3.72, -1.15], "H176": [-2.84, 2.98, -0.55], "N249": [1.07, -4.24, 0.52], "Ga20": [2.62, -2.18, 3.43], "N244": [-4.4, -2.13, 0.47], "N251": [-3.68, -4.24, -1.33], "Ga16": [-2.83, -3.71, 3.37], "N1": [-1.47, -4.9, 2.79], "Si221": [-4.4, -3.93, 0.36], "H172": [-3.41, 5.55, -1.09], "N9": [-4.52, -4.14, 2.47]}}, "run_times": ["r²SCAN relaxation in our DFT code (292 atoms): 60 s on 16 vCPUs (AMD EPYC).", "r²SCAN single point with a search for lower states in our DFT code (292 atoms): 124 s on 16 vCPUs (AMD EPYC).", "sketches of the reaction's routes from a model of springs: 4 s on 2 vCPUs (AMD EPYC).", "searches for saddles and their ends with a learned potential, and not DFT (295 atoms): 72 s on one shared H100.", "r²SCAN single point in our DFT code, 2 runs (295 atoms): 49 to 148 s each on 16 vCPUs (AMD EPYC, Intel Xeon).", "r²SCAN relaxation of a reaction's end in our DFT code, 6 runs (295 atoms): 67 to 250 s each on 16 vCPUs (AMD EPYC, Intel Xeon).", "search of the reaction's routes with the learned potential PET-MAD (295 atoms): 933 s on 16 vCPUs (Intel Xeon).", "r²SCAN elastic band in our DFT code (295 atoms): 116 s on one H100.", "r²SCAN single point with a search for lower states in our DFT code, 3 runs (295 atoms): 14 to 19 s each on one H100.", "HSE06 relaxation in our DFT code (292 atoms): 520 s on 16 vCPUs (AMD EPYC).", "HSE06 single point with a search for lower states in our DFT code (292 atoms): 599 s on 32 vCPUs (AMD EPYC).", "HSE06 relaxation of a reaction's end in our DFT code, 2 runs (295 atoms): 16 to 18 s each on one H100.", "HSE06 elastic band in our DFT code (295 atoms): 191 s on one H100.", "HSE06 single point with a search for lower states in our DFT code, 3 runs (295 atoms): 38 to 41 s each on one H100.", "HISS single point with a search for lower states in our DFT code, 3 runs (295 atoms): 56 to 93 s each on one H100.", "HISS single point with a search for lower states in our DFT code (292 atoms): 620 s on 32 vCPUs (AMD EPYC).", "RPBE single point with a search for lower states in our DFT code, 3 runs (295 atoms): 12 to 14 s each on one H100.", "RPBE single point with a search for lower states in our DFT code (292 atoms): 113 s on 16 vCPUs (AMD EPYC).", "r²SCAN+rVV10 single point with a search for lower states in our DFT code, 3 runs (295 atoms): 12 to 19 s each on one H100.", "r²SCAN+rVV10 single point with a search for lower states in our DFT code (292 atoms): 159 s on 16 vCPUs (AMD EPYC).", "r²SCAN displacements of hydrogen in our DFT code, 3 runs (295 atoms): 323 to 861 s each on 16 vCPUs (Intel Xeon, Intel Xeon 6975P-C)."]}